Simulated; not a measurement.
{"what": "The least recoil energy that knocks SiCl off a surface, as in sputtering and in the ion step of plasma atomic layer etching", "surface": "Si(111), with one H on each top Si atom, then modified (added HCl: 1 in the cell, or 0.9 per nm²)", "kick": "It's given to the group SiCl, led by its Si, along the outward normal. All its atoms get the same velocity, whereas a real collision usually hits one. Of a recoil of the Si alone, only 44% would be the motion of the group as a whole, so its threshold could be quite different.", "series": "Other records change the material, its ending, the modifier, its coverage, the kicked atoms or the angle.", "method": "Born–Oppenheimer molecular dynamics in plane-wave PAW DFT, with r²SCAN in VASP, a cutoff of 400 eV and no dipole correction. It has a shifted 2×2 mesh, Gaussian smearing of 0.08 eV, whose free energy it follows, and the PAW files Cl, H and Si.", "search": "The kicked atoms are given one common velocity, and the rest start still, at 0 K. Velocity Verlet moves them on VASP's forces, with no thermostat and a time step that keeps each move under about 0.1 Å. As bonds stretch, the electrons are solved again from spin-polarised starts, and a lower state is taken. A trial near the threshold then goes back to about where that state became the lower. The energy that it still gains is added to the outward motion of the kicked atoms and their ligands. A trial ends once the leading atom has turned back, or has come clear, with whatever it carries, by 2.5 Å more than the covalent radii's sum and at least 4 Å, or by 0.8 Å less once it's over the whole slab and pulled by under 0.2 eV/Å. One that does neither in 1.6 ps or 700 steps, or that nears the slab's next image, counts as not leaving. One that is clear counts as leaving if it has energy to spare. That is its kinetic energy along the normal, less the binding that remains and the numerical drift of the total energy, of which a hot molecule, or one with atoms that weren't kicked, is charged only its rise's share. The binding comes from the slab and the fragment calculated apart, each neutral and as it stands. Kicks are tried until one that takes it off and one that doesn't lie within 6%. That assumes that a stronger kick never does less, which can fail where the atom runs into others or can take them with it. Where that seemed likely, a weaker kick was tried too.", "limits": "This is one site and one direction, and counts only the first flight. What leaves is taken to be neutral, and the electrons stay in their lowest state that was found. Their total spin is free to change, which a real flight may be too quick for, and would then cost more. There are no vibrations, which would spread the threshold, and no spin–orbit coupling, which would lower it for a heavy open-shell atom. It isn't the ion energy at which sputtering begins, since an ion passes on only part of its energy, and that has to be turned outwards.", "check_against_measurements": "Three thresholds in r²SCAN were checked against electron-beam damage. A threshold's largest part is the energy to free an atom, which was checked by 24 elements' cohesive energies, without zero-point or spin–orbit terms. In r²SCAN those are a mean of 0.36 eV (6%) off, and the differences between elements 0.51 eV (25%), of which 94% have the right sign. The three thresholds meet the marks that were set beforehand, but those differences miss theirs, of 20%, so a comparison between elemental solids is rough. Si's own cohesive energy is 4.67 eV, 0.2% over its sublimation enthalpy at 298 K (CODATA, 1989). Its bonds to other elements weren't checked.", "slab": "ClH₁₉Si₅₄, over 115 Å². The slab was cut from the bulk crystal, with 3 bilayers and an H-capped back. The lowest bilayer and its H are held. The modified layer is the lowest, in r²SCAN+rVV10 in our DFT code, of those that learned potentials proposed after 3,939 trial structures. A plasma leaves a layer that is less ordered, and often thicker. Its lattice is r²SCAN+rVV10's, from our DFT code. Its free atoms were relaxed in r²SCAN in VASP, to a largest force of 0.02 eV/Å.", "threshold_in_r²SCAN": {"eV": 9.21, "between_eV": [9.121, 9.623], "found": "where the spare energy vanishes, by interpolation", "the_Si_leaves_just_above_it_as": "SiCl", "ratio_to_the_frozen_removal_energy": 1.46}, "the_kicked_atoms": {"about": "In r²SCAN, before the kick. Bonds are judged by distance, up to 1.25 times the covalent radii's sum, but none is counted between a compound's cations, and only one for an H on a non-metal. Bader's charges scatter by about 0.1 e between like atoms, and divide a bond between the host's own atoms unreliably.", "kicked_mass_Da": 63.5, "depth_of_the_Si_under_the_highest_atom_Å": 2.24, "bonds_to_the_rest_Å": {"Si–Si": [2.34, 2.34, 2.35]}, "bonds_within_the_group_Å": {"Si–Cl": [2.09]}, "Bader_charges_e": {"the_kicked_Si": 0.6, "the_whole_group": -0.16, "mean_of_the_atoms_that_hold_it": {"Si": 0.0}}, "the_slab's_gap_on_these_k_points_eV": 1.52}, "frozen_removal_energy": {"about": "The energy to take the kicked atoms far away with every atom frozen, theirs and the slab's, as single points on the r²SCAN structure. The slab and the free atoms are each neutral, and each the lowest that a few starting spins led to. The other methods start from r²SCAN's electronic states, and only rVV10 has long-range dispersion. Nothing relaxes, so it's more than a desorption energy.", "eV": {"r²SCAN": 6.3, "r²SCAN+rVV10": 6.54, "PBEsol": 6.13, "RPBE": 5.34, "HSE06": 6.42}, "the_methods": "agree that it costs energy", "spread_eV": 1.2, "spread_%_of_r²SCAN's": 19.1, "moments_in_r²SCAN_μB": {"free SiCl": 1, "the slab that is left": 0.0}, "note": "A level of the slab's is partly filled, by the smearing or at only some k-points, so its moment isn't an isolated vacancy's."}, "trials_in_r²SCAN": [{"kick_eV": 9.121, "outcome": "SiCl comes clear, but would fall back", "after_fs": 196, "steps_calculated": 92, "highest_rise_of_the_group's_centre_Å": 3.45, "kinetic_energy_along_the_normal_eV": 0.05, "binding_that_remains_eV": 0.1, "spare_eV": -0.11, "gained_by_changes_of_spin_state_eV": 0.04, "drift_of_the_total_energy_%_of_the_kick": 1.6}, {"kick_eV": 9.623, "outcome": "SiCl leaves", "after_fs": 142, "steps_calculated": 68, "highest_rise_of_the_group's_centre_Å": 3.79, "kinetic_energy_along_the_normal_eV": 0.74, "binding_that_remains_eV": 0.14, "spare_eV": 0.53, "gained_by_changes_of_spin_state_eV": 0.03, "drift_of_the_total_energy_%_of_the_kick": 1.3}], "the_slowest_flight_that_left": {"about": "In r²SCAN, after the kick of 9.623 eV. The rise, the kinetic energy and the pull are along the normal, for the centre of mass of the kicked atoms with any ligands that hung on them, less any that have broken away. Their moment is that within the PAW spheres, which hold only part of it.", "columns": ["fs", "rise_Å", "kinetic_energy_eV", "the_cell's_potential_energy_eV", "pull_back_eV_per_Å", "moment_μB"], "rows": [[9.68, 0.51, 8.7, 0.9, 3.42, 0.0], [20.16, 1.02, 6.52, 2.76, 4.83, 0.0], [33.91, 1.56, 3.99, 4.83, 3.95, 0.0], [49.29, 2.04, 2.62, 6.16, 2.19, 0.17], [69.09, 2.55, 1.66, 7.25, 1.85, 0.12], [93.29, 3.02, 0.99, 7.79, 0.8, 0.24], [124.09, 3.52, 0.8, 7.09, 0.22, 0.3]], "hardest_pull_eV_per_Å": 4.89, "at_a_rise_of_Å": 1.1, "as_SiCl_comes_clear": {"angle_from_the_normal_deg": 1, "kinetic_energy_of_its_sideways_motion_eV": 0.0, "kinetic_energy_of_its_rotation_and_vibration_eV": 0.21, "kinetic_energy_of_the_slab_eV": 1.41, "largest_move_of_an_atom_of_the_slab_Å": 0.27}}, "tests_of_the_method": {"The frozen removal energy in r²SCAN on a Γ-centred 3×3 mesh": {"eV": 6.3, "difference_eV": 0.0, "difference_%": 0.0}, "The whole search in r²SCAN in a cell of twice the area, which may have fewer k-points": {"eV": 9.51, "difference_eV": 0.3, "difference_%": 3.3, "between_eV": [9.439, 9.958]}}, "structure": {"about": "In Å, with atoms counted from 0.", "cell": [[11.531, 0.0, 0.0], [-5.766, 9.986, 0.0], [0.0, 0.0, 24.7]], "symbols": ["Si", "Si", "Si", "Si", "Si", "Si", "Si", "Si", "Si", "Si", "Si", "Si", "Si", "Si", "Si", "Si", "Si", "Si", "H", "H", "H", "H", "H", "H", "H", "H", "H", "Si", "Si", "Si", "Si", "Si", "Si", "Si", "Si", "Si", "Si", "Si", "Si", "Si", "Si", "Si", "Si", "Si", "Si", "Si", "Si", "Si", "Si", "Si", "Si", "Si", "Si", "Si", "Si", "Si", "Si", "Si", "Si", "Si", "Si", "Si", "Si", "H", "H", "H", "H", "H", "H", "H", "H", "H", "Cl", "H"], "positions": [[1.922, 7.767, 3.496], [5.766, 1.11, 3.496], [3.844, 4.438, 3.496], [5.766, 7.767, 3.496], [9.609, 1.11, 3.496], [7.687, 4.438, 3.496], [-1.922, 7.767, 3.496], [1.922, 1.11, 3.496], [0.0, 4.438, 3.496], [0.0, 6.658, 4.28], [3.844, 0.0, 4.28], [1.922, 3.329, 4.28], [3.844, 6.658, 4.28], [7.687, 0.0, 4.28], [5.766, 3.329, 4.28], [-3.844, 6.658, 4.28], [0.0, 0.0, 4.28], [-1.922, 3.329, 4.28], [1.922, 7.767, 2.0], [5.766, 1.11, 2.0], [3.844, 4.438, 2.0], [5.766, 7.767, 2.0], [9.609, 1.11, 2.0], [7.687, 4.438, 2.0], [-1.922, 7.767, 2.0], [1.922, 1.11, 2.0], [0.0, 4.438, 2.0], [3.843, 6.654, 6.638], [7.682, 0.002, 6.637], [5.761, 3.331, 6.63], [-3.858, 6.667, 6.619], [-5.762, 9.988, 6.637], [-1.922, 3.316, 6.617], [0.014, 6.667, 6.618], [3.843, 0.002, 6.631], [1.925, 3.331, 6.629], [1.915, 5.546, 7.426], [-0.007, 8.873, 7.426], [3.843, 2.219, 7.425], [5.772, 5.546, 7.426], [3.843, 8.878, 7.415], [7.686, 2.228, 7.417], [-1.922, 5.549, 7.322], [-3.837, 8.873, 7.427], [0.001, 2.228, 7.416], [5.789, 5.551, 9.778], [3.843, 8.868, 9.766], [7.69, 2.245, 9.767], [-1.923, 5.546, 11.231], [-3.834, 8.855, 9.778], [-0.004, 2.246, 9.768], [1.896, 5.551, 9.779], [-0.012, 8.855, 9.778], [3.843, 2.221, 9.778], [3.843, 4.451, 10.519], [1.921, 7.769, 10.541], [5.773, 1.102, 10.522], [7.584, 4.381, 10.769], [5.765, 7.769, 10.54], [9.608, 1.113, 10.491], [0.102, 4.38, 10.769], [-1.923, 7.883, 10.766], [1.913, 1.103, 10.522], [5.783, 1.104, 12.014], [7.059, 4.08, 12.137], [5.762, 7.767, 12.033], [-1.922, 8.484, 12.135], [1.903, 1.104, 12.014], [3.843, 4.461, 12.012], [-1.923, 5.548, 8.818], [1.923, 7.767, 12.033], [0.626, 4.079, 12.137], [9.608, 1.14, 12.577], [-1.922, 5.546, 12.727]], "held_atoms": [0, 1, 2, 3, 4, 5, 6, 7, 8, 9, 10, 11, 12, 13, 14, 15, 16, 17, 18, 19, 20, 21, 22, 23, 24, 25, 26], "kicked_atoms": [59, 72], "direction_of_the_kick": [0, 0, 1], "moves_of_over_0.2_Å_by_the_end_of_the_trial_at_9.623_eV": {"Si 40": [0.0, -0.01, 0.21], "Si 46": [-0.02, 0.09, 0.26], "Si 47": [0.08, -0.06, 0.21], "Si 50": [-0.12, -0.05, 0.24], "Si 59": [-0.13, 0.09, 3.56], "Cl 72": [0.03, -0.05, 3.97]}}, "run_times": ["r²SCAN relaxation in VASP, 2 runs (74 to 148 atoms): 296 to 1,025 s each on 32 vCPUs (AMD EPYC).", "single point in VASP (r²SCAN), 8 runs (72 to 146 atoms): 60 to 2,368 s each on 32 vCPUs (AMD EPYC, Intel Xeon).", "single points of a free atom or molecule in VASP, in several spin states (r²SCAN), 5 runs (2 atoms): 32 to 63 s each on 16 vCPUs (AMD EPYC, Intel Xeon).", "a leg of a r²SCAN trajectory in VASP, 16 runs (74 to 148 atoms): 2,641 to 9,068 s each on 32 vCPUs (AMD EPYC, Intel Xeon).", "single points in VASP (r²SCAN, r²SCAN+rVV10, PBEsol, RPBE), 2 runs (72 to 74 atoms): 81 to 164 s each on 32 vCPUs (AMD EPYC).", "single points of a free atom or molecule in VASP, in several spin states (r²SCAN, r²SCAN+rVV10, PBEsol, RPBE) (2 atoms): 60 s on 16 vCPUs (Intel Xeon).", "r²SCAN single point in VASP, with Bader's charges by critic2 (74 atoms): 101 s on 32 vCPUs (AMD EPYC).", "single points in VASP (r²SCAN, HSE06), 2 runs (72 to 74 atoms): 659 to 1,001 s each on 32 vCPUs (AMD EPYC, Intel Xeon).", "single points of a free atom or molecule in VASP, in several spin states (r²SCAN, HSE06) (2 atoms): 41 s on 16 vCPUs (Intel Xeon)."]}